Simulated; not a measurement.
{"formula": "TbPtSb", "space_group": "F-43m", "property": "point defect", "of": {"defect": "O on Sb's site"}, "method": {"name": "HSE06 supercell at one k-point, with the atoms held where r²SCAN left them after a search in PBEsol, and corrected for its size", "program": "VASP 6.6.1, with our DFT code for the band gap and the permittivities, our DFT code for the step to the valence-band top, and pydefect 0.10.1 for the correction", "known_error": "Twenty donors' levels were 0.13 eV from measured ones on average, but the eight deeper than 0.1 eV were 0.3 off and the worst 1.2. Any check of this hybrid's levels against measurement, here or in the notes, used r²SCAN's step from the supercell's highest filled level to the valence-band top. None was repeated with the hybrid's own step, which is used here. That step is calculated in our DFT code, and is taken to be the same in VASP."}, "notes": ["Only the nearest neighbours are listed, so longer bonds may be left out.", "The remaining notes are on the crystal's structure and ground state.", "Tb is calculated as trivalent, with its 4f electrons held in the core, so their moment and levels are left out. Its PAW file is pslibrary's, regenerated with an added f projector that was set by agreement with VASP.", "The ground state's band edges weren't searched for again with spin–orbit coupling, so its gap with that may be too wide. The ground state's two gaps alone don't show whether spin–orbit coupling has inverted the bands.", "With spin–orbit coupling a gap in r²SCAN is usually too narrow, unless the bands are inverted, so it needn't be nearer the real one than the gap without.", "The ground state's values with spin–orbit coupling are our DFT code's without it, plus the changes that VASP finds in r²SCAN, since our DFT code can't add it with our PAW files that hold 4f electrons in the core."], "caution": "Some of these results are doubtful; see the notes after them.", "values": {"host_band_gap_eV": 0.81, "stable_charges": [0, -1], "further_charges_may_be_stable": true, "transition_levels": [{"charges": "0/-1", "above_valence_band_eV": 0.29, "below_conduction_band_eV": 0.52}]}, "structure": {"cell": {"a": 6.59}, "sites": [["Tb", "4a", 0, 0, 0], ["Pt", "4c", 0.25, 0.25, 0.25], ["Sb", "4b", 0.5, 0.5, 0.5]], "relaxed_in": "r²SCAN", "starting_structure": "a calculated one from the Materials Project"}, "ground_state": {"method": "r²SCAN", "program": "our DFT code", "energy_above_hull_meV_per_atom": 0, "magnetic_order_without_4f_moments": "none"}, "notes_on_the_results": {"notes": ["Charges from +1 to −3 were calculated, in a supercell of 48 atoms whose images lie 11.4 Å apart. There, at one mean-value k-point, away from Γ, VASP relaxed 22 defect structures with PBEsol, and then, with r²SCAN, the best at each charge that the defect held. A relaxation stops, often at its first step in the second functional, once it is predicted to gain under 4 meV more in the first or 8 meV in the second, and that gain is counted. One that runs out of steps may have up to 50 meV left. The size correction (after Kumagai and Oba) uses a static permittivity of 19.3. Across a direct gap of only 0.47 eV that permittivity may be too large, and so the correction too small.", "VASP then ran HSE06 on five of the defect's structures and on the perfect cell, with the atoms held. Those are the states that were stable in r²SCAN or might become so, and the hybrid hasn't tested any other charge. The valence-band top is the perfect cell's highest level, moved by HSE06's own step from its k-point to the true top, and the gap of 0.8 eV is HSE06's by our DFT code. These values leave out spin–orbit coupling, which narrows the ground state's gap by 0.24 eV. The 4f electrons of Tb are held in the core, so any band edge, level or trapping that they would bring is left out. The step from the perfect cell's highest filled level to the valence-band top is 0.62 eV, by two HSE06 runs in our DFT code on r²SCAN's structures: the perfect supercell at its one k-point, and the crystal's own cell on a k-mesh. Having only one k-point shifts that level, usually downwards through the exact exchange, and counting the step from it cancels that error.", "A carrier is widely spread in the hybrid. In so small a cell its exchange with itself and the size correction then make its level too deep, so that isn't settled.", "A charge of −2 isn't counted, since its last carriers are probably the band's own, which only so small a cell holds near the defect.", "As the Fermi level rises through the gap, the defect's charge seems to go from 0 to −1, then −2. (0/−1) lies 0.29 eV above the valence-band top and 0.52 eV below the conduction-band bottom. (−1/−2) isn't settled, and came out 0.74 eV above the valence-band top and 0.07 eV below the conduction-band bottom. No positive state was found to be stable in the gap (though the crossing (+1/0) lies only 0.11 eV inside the valence band).", "Counting from the valence-band top, the study from r²SCAN's energies, in the same gap, has (0/−1) at 0.31 eV.", "At a charge of 0, with one unpaired electron and 64% of the atoms' spin on four Tb and one Pt, it has 3 Tb at 2.23 Å, where Sb had 4 Pt at 2.85 Å and 6 Tb at 3.29 Å (of which 3 Tb are now 4.42 Å away and 4 Pt are now 3.11 to 4.64 Å away), and lies 1.6 Å off the site. At a charge of −1, it has 3 Tb at 2.21 Å, where Sb had 4 Pt at 2.85 Å and 6 Tb at 3.29 Å (of which 3 Tb are now 4.47 Å away and 4 Pt are now 3.14 to 4.60 Å away), and lies 1.7 Å off the site. At a charge of −2, with one unpaired electron and 53% of the atoms' spin on four Tb and one Pt, it has 3 Tb at 2.16 to 2.21 Å, where Sb had 4 Pt at 2.85 Å and 6 Tb at 3.29 Å (of which 3 Tb are now 4.59 to 4.63 Å away and 4 Pt are now 3.19 to 4.83 Å away), and lies 1.9 Å off the site.", "At a charge of −2 a carrier has a wide orbital, which in so small a cell gains up to 0.11 eV too much by exchange with itself, so it may be bound that much less.", "That near the conduction-band bottom, and at so high a charge, (−1/−2) may not lie in the gap at all, given the error of the correction for the cell's size.", "The remaining notes are on the crystal's structure and ground state.", "Without spin–orbit coupling, a narrow gap in r²SCAN of a compound of Sb, Te, Hg or Tl can be too wide as well as too narrow."]}, "run_times": {"this_property": ["Our DFT code, r²SCAN single point (3 atoms, 5×5×5 k-mesh): 4 s on 4 vCPUs (Intel Xeon).", "Our DFT code, HSE06 single point (3 atoms, 6×6×6 k-mesh): 20 s on 16 vCPUs (Intel Xeon).", "Our DFT code, r²SCAN single point with band energies (3 atoms, 7×7×7 k-mesh, bands at 4 k-points): 6 s on 4 vCPUs (Intel Xeon).", "Our DFT code, r²SCAN DFPT Γ-point phonons, permittivity and Born charges with their ground state (3 atoms, 8×8×8 k-mesh, 10×10×10 non-uniform k-mesh for the field's response in a reduced basis): 2.0 min on 4 vCPUs (AMD EPYC).", "pydefect, finite-size charge corrections, 28 runs: 1 to 3 s each on 4 vCPUs (AMD EPYC), summing to 56 s.", "Our DFT code, HSE06 single point of the perfect supercell for the step to the valence-band top (48 atoms, 1 k-point): 36 s on 16 vCPUs (Intel Xeon).", "Our DFT code, HSE06 single point with band edges for the step to the valence-band top (3 atoms, 392 k-points): 23 s on 16 vCPUs (Intel Xeon).", "Its runs, timed or not, include those on the perfect crystal, and the semilocal search for the defect's structures."]}}